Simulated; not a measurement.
{"formula": "Ag2AlBS4", "space_group": "I-4", "property": "refractive index and optical absorption", "method": {"name": "r²SCAN by independent particles, moved to HSE06's gap, without excitons, local fields, phonons or spin–orbit coupling", "program": "dft", "known_error": "In our tests on 54 crystals with direct gaps over 1.2 eV, it missed the refractive index measured below the gap by 3% on average, while Abbe numbers were about a quarter too high, and absorption near the edge was often only half the measured."}, "notes": ["The onsets share the error of HSE06's gap. In our tests on 80 compounds of Cu or Ag, HSE06 missed the measured gap by 0.35 eV on average, and was usually too narrow.", "The remaining notes are on the crystal's structure and ground state.", "r²SCAN puts Cu's and Ag's filled d levels too high, so such a compound's gap is typically 0.6 to 1.1 eV too narrow, and can close."], "values": {"refractive_index_at_long_wavelengths": 2.41, "electronic_permittivity": 5.83, "refractive_index_at_589_nm": 2.52, "refractive_index_at_589_nm_by_polarisation": {"across c": 2.55, "along c": 2.47}, "birefringence_at_long_wavelengths": 0.075, "birefringence_at_589_nm": 0.084, "abbe_number": 17, "onset_of_direct_absorption_at_1_per_μm_eV": 3.59, "onset_above_band_gap_eV": 0.36, "onset_of_direct_absorption_at_10_per_μm_eV": 4.1, "direct_absorption_at_589_nm_per_μm": 0, "efficiency_of_an_ideal_solar_cell_0.5_μm_thick_by_direct_absorption_percent": 1.0}, "structure": {"cell": {"a": 5.591, "c": 9.542}, "sites": [["Ag", "2a", 0, 0, 0], ["Ag", "2c", 0, 0.5, 0.25], ["Al", "2b", 0, 0, 0.5], ["B", "2d", 0, 0.5, 0.75], ["S", "8g", 0.1821, 0.2784, 0.6353]], "relaxed_in": "r²SCAN", "starting_structure": "a calculated one from the Alexandria database"}, "ground_state": {"method": "r²SCAN", "program": "dft", "energy_above_hull_meV_per_atom": 27, "magnetic_order": "none"}, "notes_on_the_results": {"notes": ["Every transition is moved up by 0.67 eV, which makes the least direct gap 3.41 eV, as in HSE06. The band gap in HSE06 is 3.23 eV, and without phonons nothing is absorbed between the two.", "The transition across r²SCAN's least direct gap, at Γ, is allowed: its Kane energy 2|p|²/m is 2.1 eV, as a mean over polarisations (0.00 across c and 6.2 along c).", "Some polarisation reaches 1 per μm at 3.43 eV, and at 3.71 eV all of them do, a spread of 0.27 eV. By axis, it is first reached at 3.71 eV across c and 3.43 eV along c.", "Up to 10 eV, the mean ε₂, smoothed, has peaks of 9.0 at 6.1 eV and 8.3 at 8.3 eV."]}, "run_times": {"this_property": ["HSE06 single point with band energies (8 atoms, 4×4×4 k-mesh, bands at 1 k-point): 19 s on 16 vCPUs (Intel Xeon).", "r²SCAN single point with independent-particle optics, 2 runs (8 atoms, 5×5×5 k-mesh): 8 s (1 k-point for the optics, 15 empty bands) and 75 s (30 empty bands) on 4 vCPUs (AMD EPYC).", "Together these used 11 vCPU-minutes."]}}